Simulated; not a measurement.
{"formula": "Sr2MnUO6", "space_group": "P2_1/c", "property": "lattice thermal conductivity", "of": {"temperature_K": 600}, "method": {"name": "the phonons' Boltzmann equation with three-phonon, four-phonon and isotope scattering but none by spins, and wave-like tunnelling between branches, on forces from r²SCAN+U", "program": "The DFT code, phono3py 4.13 and FourPhonon 1.3, with our own scripts for the force constants"}, "notes": ["The crystal is taken as perfectly ordered, and any mixing of its elements on one kind of site, as in a solid solution, would usually lower the conductivity, and greatly if their masses differ widely.", "The conductivity is a mean over directions, for the perfect lattice as it is at 0 K, whether or not that survives to this temperature.", "The force constants were fitted to the forces in 66 randomly displaced supercells, with Born charges found by perturbation theory with PBEsol+U, on the crystal as relaxed in that, with a U of 3.9 eV on Mn.", "The forces are those of the ferromagnetic state that was calculated, at 0 K. Heat that the spins carry is left out, and so is their scattering of phonons. That scattering would lower the lattice's part, above all where the spins are disordered. In our test at 300 K, MnF₂, MnO and MnTe, and NiO and Fe₂O₃ with a U, came out at 0.7 to 1.4 times their measured conductivities, but Cr₂O₃ at 3.4 times.", "The strongest bonds set the cubic forces' share, which says little of a loosely held atom.", "The carriers' medians are weighted by the heat that each mode carries, and that of the free path needn't be the product of the other two. These medians follow whichever modes still carry the heat, so more scattering can raise them.", "Branches are counted from the lowest at each wavevector.", "The phonons' mesh has 315 wavevectors, and a listed mode's share of the heat is that of all its equivalent wavevectors together. The modes nearest Γ also stand for the longer waves that the mesh misses, so their shares, and those of the lowest frequencies, depend on the mesh.", "Tunnelling between branches is in the conductivity, and is left out of the shares of the heat and of the medians.", "The heat capacity and the diffusivity too are the vibrations' alone.", "Wavevectors q are in the reciprocal axes of the conventional cell.", "The vibrations are calculated without spin–orbit coupling, which can shift them with such heavy atoms.", "The remaining notes are on the crystal's structure and ground state.", "In our tests on oxides of divalent Mn or Ni, the gap in r²SCAN with a U was mostly too narrow, by up to 1.8 eV.", "r²SCAN+U can choose the wrong magnetic order, or give one to a crystal that really has none."], "caution": "Some of these results are doubtful; see the notes after them.", "values": {"conductivity_W_per_m_K": 1.8, "conductivity_by_axis_W_per_m_K": {"a": 1.8, "b": 1.7, "c": 1.8}, "principal_conductivities_W_per_m_K": [1.7, 1.8, 1.9], "isotopically_pure_conductivity_W_per_m_K": 1.8, "conductivity_in_100_nm_grains_W_per_m_K": 1.6, "conductivity_by_axis_within_one_100_nm_grain_W_per_m_K": {"a": 1.6, "b": 1.5, "c": 1.6}, "frequency_below_which_heat_is_carried_in_100_nm_grains_cm-1": {"50%": 59, "90%": 476}, "percent_of_heat_by_the_lowest_three_branches_in_100_nm_grains": 61, "lattice_thermal_diffusivity_mm2_per_s": 0.64, "isochoric_heat_capacity_MJ_per_m3_K": 2.77, "heat_carriers": {"median_free_path_nm": 10, "median_speed_km_per_s": 2.6, "median_lifetime_ps": 3.6, "percent_of_heat_capacity_that_carries_half_the_heat": 0.6}, "frequency_below_which_heat_is_carried_cm-1": {"50%": 55, "90%": 462}, "percent_of_heat_by_frequency_cm-1": {"0 to 100": 75, "100 to 200": 7, "200 to 300": 2, "300 to 400": 3, "400 to 500": 7, "500 to 600": 4, "over 600": 2}, "percent_of_heat_by_branch": {"1": 17, "2": 26, "3": 24, "4": 4, "5": 2, "6": 1, "7 to 60": 26}, "modes_that_carry_the_most_heat": [{"branch": 3, "at": "q = (1/9, 0, 0)", "equivalent_wavevectors": 2, "frequency_cm-1": 42, "speed_km_per_s": 5.2, "lifetime_ps": 11, "percent_of_heat": 4.0}, {"branch": 3, "at": "q = (1/9, 0, −1/5)", "equivalent_wavevectors": 2, "frequency_cm-1": 39, "speed_km_per_s": 5.2, "lifetime_ps": 9.7, "percent_of_heat": 3.3}, {"branch": 3, "at": "q = (0, 1/7, 1/5)", "equivalent_wavevectors": 4, "frequency_cm-1": 60, "speed_km_per_s": 4.9, "lifetime_ps": 4.9, "percent_of_heat": 2.8}, {"branch": 3, "at": "q = (0, 1/7, 0)", "equivalent_wavevectors": 2, "frequency_cm-1": 41, "speed_km_per_s": 4.8, "lifetime_ps": 7.6, "percent_of_heat": 2.7}, {"branch": 2, "at": "q = (0, 0, 1/5)", "equivalent_wavevectors": 2, "frequency_cm-1": 25, "speed_km_per_s": 3.0, "lifetime_ps": 21, "percent_of_heat": 2.5}, {"branch": 2, "at": "q = (0, 1/7, 0)", "equivalent_wavevectors": 2, "frequency_cm-1": 25, "speed_km_per_s": 3.0, "lifetime_ps": 17, "percent_of_heat": 2.4}, {"branch": 3, "at": "q = (0, 0, 1/5)", "equivalent_wavevectors": 2, "frequency_cm-1": 41, "speed_km_per_s": 4.9, "lifetime_ps": 7.4, "percent_of_heat": 2.4}, {"branch": 2, "at": "q = (1/9, 1/7, 0)", "equivalent_wavevectors": 4, "frequency_cm-1": 31, "speed_km_per_s": 2.7, "lifetime_ps": 13, "percent_of_heat": 2.2}], "heat_capacity_weighted_anharmonic_linewidth_percent_of_frequency": 7.7, "cubic_forces_at_classical_thermal_displacements_percent_of_harmonic": 21, "four_phonon_percent_of_heat_carrying_phonons_scattering": 14, "tunnelling_percent_of_conductivity": 32}, "structure": {"cell": {"a": 5.836, "b": 5.918, "c": 10.095, "beta": 125.06}, "sites": [["Sr", "4e", 0.239, 0.0408, 0.7485], ["Mn", "2a", 0, 0, 0], ["U", "2d", 0.5, 0, 0.5], ["O", "4e", 0.1719, 0.2031, 0.4578], ["O", "4e", 0.2507, 0.7158, 0.4531], ["O", "4e", 0.3401, 0.0266, 0.2552]], "relaxed_in": "r²SCAN+U (U = 1.7 eV on Mn and 1 eV on uranium)", "starting_structure": "a calculated one from the Materials Project"}, "ground_state": {"method": "r²SCAN+U", "program": "dft", "energy_above_hull_meV_per_atom": 14, "magnetic_order": "ferromagnetic", "kind_of_order_is_decided_in_this_method": false}, "notes_on_the_results": {"notes": ["The direction of the lowest principal value lies along b.", "The conductivity would be 12% higher without four-phonon scattering, and unchanged in the relaxation-time approximation.", "Our own correction for the longest sound waves, which phono3py's mesh samples poorly, gives 11% of the conductivity.", "The grains' walls are taken to scatter every phonon. The conductivity in grains includes 0.58 W/(m K) of tunnelling, which was calculated again with the walls' scattering added to the modes' widths. The values by axis within one grain include tunnelling.", "Tunnelling isn't calculated again for the mean values without four-phonon scattering and with one isotope of each element, but is held at 0.58 W/(m K).", "By the fitted force constants, the lowest optical mode at Γ is 72 cm⁻¹, with 48% of its kinetic energy on U, 37% on Sr and 14% on O; and the lowest mode of the waves that double the cell, at q = (0, 0, 1/2), is 54 cm⁻¹, moving the atoms mostly along a, with 46% of its kinetic energy on U, 31% on Sr and 16% on O. A mode can be low because its atoms are heavy, so these shares needn't show which atom is held most loosely.", "At 600 K its phonons are strongly damped. Heat then also shifts their frequencies, which is left out, and can change the value by a third or more.", "A separate calculation of its harmonic spectrum, by frozen waves, found no imaginary mode at its own wavevectors.", "The remaining notes are on the crystal's structure and ground state.", "The magnetic order is undecided, since the lowest states are too close to rank with confidence."], "on_the_method": {"known_error": "In our test of r²SCAN near 300 K on 7 crystals with such strongly damped phonons, it was typically a factor of 1.4 from the measured value, and mostly too low. None of those was a metal or a magnet, or held hydrogen."}}, "run_times": {"this_property": ["Drawing of randomly displaced supercells: 2 s on 4 vCPUs (AMD EPYC).", "r²SCAN+U single point, 74 runs (spin-polarised): from 31 s (60 atoms, 6 k-points) to 11 min (100 atoms, 9 k-points) on 16 vCPUs, summing to 3.2 h.", "PBEsol+U single point (20 atoms, 36 k-points, spin-polarised): 35 s on 4 vCPUs (Intel Xeon).", "PBEsol+U single point (20 atoms, 150 k-points, spin-polarised): 44 s on 16 vCPUs (Intel Xeon).", "PBEsol+U relaxation (20 atoms, 36 k-points, spin-polarised, 6 steps): 65 s on 16 vCPUs (Intel Xeon).", "PBEsol+U single point with band energies, 3 runs (20 atoms, 150 k-points, spin-polarised): from 16 s (bands at 41 k-points) to 74 s (bands at 99 k-points) on 16 vCPUs, summing to 2.2 min.", "PBEsol+U DFPT permittivity and Born charges with their ground state (20 atoms, 90 k-points, 360-point k-mesh for the field's response in a reduced basis, spin-polarised): 8.4 min on 16 vCPUs (Intel Xeon).", "phono3py and FourPhonon, phonon Boltzmann transport with three-phonon scattering and randomly sampled four-phonon processes, after a fit of force constants to given forces (20 atoms, 315 three-phonon q-points): 7.5 min on 16 vCPUs (AMD EPYC).", "Together these used 57 vCPU-hours."]}}